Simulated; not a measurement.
{"formula": "Ba2LuBiO6", "space_group": "R-3", "property": "Seebeck coefficient against doping and temperature", "of": {"carriers": "electrons"}, "method": {"name": "Boltzmann equation at a constant relaxation time, on HSE06's bands with spin–orbit coupling, as our own script fitted them to its levels and r²SCAN's", "program": "The DFT code and BoltzTraP2 26.3.1", "known_error": "In our only tests with gaps over 1 eV in r²SCAN, on three oxides and TiCoSb, whose gaps reach 2.2 eV, it fell short of all 14 measured coefficients, typically by a third."}, "notes": ["BoltzTraP2 interpolated the bands from 486 k-points that symmetry leaves distinct, and misses further points near the edges by about 1 meV.", "Each mass is that of one parabolic band with as many electrons and the same conductivity or Seebeck coefficient.", "The values without an axis are for grains of all orientations side by side.", "While one sign of carrier conducts, the coefficient depends on how the relaxation time changes with energy, and not on its length. The second set of values has scattering in proportion to the density of states, which in doped crystals missed measurements by more, nearly always falling short, and sometimes had the wrong sign.", "Doping only moves the Fermi level in the static crystal's bands, which is crude at 10²¹ per cm³. Phonon drag and polarons are left out, and whether the crystal can be so doped or so heated isn't calculated.", "The remaining notes are on the crystal's structure and ground state.", "The gap in r²SCAN is typically 20 to 30% too narrow, by our tests."], "caution": "Some of these results are doubtful; see the notes after them.", "values": {"net_doping_per_cm3": [1e+18, 1e+19, 1e+20, 1e+21], "seebeck_coefficient_microvolt_per_K": {"300 K": [-366, -179, -53, null], "600 K": [-461, -268, -117, -68], "900 K": [-537, -342, -181, -94]}, "seebeck_coefficient_with_scattering_by_density_of_states_microvolt_per_K": {"300 K": [-316, -137, -24, null], "600 K": [-402, -210, -48, -4], "900 K": [-454, -258, -81, -1]}, "seebeck_coefficient_by_axis_microvolt_per_K": {"a": {"300 K": [-366, -179, -53, null], "600 K": [-461, -268, -117, -68], "900 K": [-538, -343, -182, -95]}, "c": {"300 K": [-366, -179, -53, null], "600 K": [-460, -267, -116, -67], "900 K": [-536, -341, -179, -93]}}, "conductivity_over_relaxation_time_1e18_per_ohm_m_s": {"300 K": [0.074, 0.73, 6.5, null], "600 K": [0.07, 0.69, 6.3, 44], "900 K": [0.064, 0.63, 5.8, 42]}, "conductivity_over_relaxation_time_by_axis_1e18_per_ohm_m_s": {"a": {"300 K": [0.072, 0.72, 6.4, null], "600 K": [0.069, 0.68, 6.2, 44], "900 K": [0.063, 0.62, 5.7, 41]}, "c": {"300 K": [0.077, 0.76, 6.8, null], "600 K": [0.073, 0.72, 6.5, 45], "900 K": [0.066, 0.66, 6.0, 42]}}, "fermi_level_above_the_conduction_band_bottom_eV": {"300 K": [-0.04, 0.03, 0.2, null], "600 K": [-0.15, -0.02, 0.18, 0.49], "900 K": [-0.27, -0.09, 0.14, 0.47]}, "conductivity_mass_in_electron_masses": {"300 K": [0.38, 0.39, 0.43, null], "600 K": [0.4, 0.41, 0.45, 0.64], "900 K": [0.44, 0.44, 0.48, 0.68]}, "seebeck_mass_in_electron_masses": {"300 K": [0.37, 0.37, 0.39, null], "600 K": [0.39, 0.39, 0.47, 1.2], "900 K": [0.47, 0.48, 0.58, 1.1]}, "highest_power_factor_over_relaxation_time_1e10_W_per_m_K2_s": {"300 K": 6.2, "600 K": 21, "900 K": 37}, "doping_at_that_power_factor_per_cm3": {"300 K": 6e+20, "600 K": 8e+20, "900 K": 8e+20}, "seebeck_coefficient_at_that_power_factor_microvolt_per_K": {"300 K": -45, "600 K": -76, "900 K": -102}, "with_a_coefficient_of_at_least_100_microvolt_per_K": {"highest_power_factor_over_relaxation_time_1e10_W_per_m_K2_s": {"300 K": 2.5, "600 K": 12}, "doping_at_that_power_factor_per_cm3": {"300 K": 2e+19, "600 K": 2e+20}, "seebeck_coefficient_at_that_power_factor_microvolt_per_K": {"300 K": -138, "600 K": -100}}, "gap_of_these_bands_eV": 3.38}, "structure": {"cell": {"a": 6.038, "c": 14.723}, "sites": [["Ba", "6c", 0, 0, 0.2502], ["Lu", "3a", 0, 0, 0], ["Bi", "3b", 0, 0, 0.5], ["O", "18f", 0.007, 0.4683, 0.2486]], "relaxed_in": "r²SCAN", "starting_structure": "a calculated one from the Materials Project"}, "ground_state": {"method": "r²SCAN", "program": "dft", "energy_above_hull_meV_per_atom": 0, "magnetic_order": "none"}, "notes_on_the_results": {"notes": ["The bands are r²SCAN's, corrected by a fit to HSE06's own levels at 74 k-points. Near the edges the fit misses a point that is left out of it by about 22 meV, on average.", "The bands have a gap of 3.38 eV, against a gap of 2.19 eV in r²SCAN with spin–orbit coupling.", "Within 0.3 eV of their bottom, the conduction bands have minima at Γ (one valley). Near the valence band's top the fit misses one of HSE06's own levels by 132 meV.", "A null Seebeck coefficient at one doping is where the Fermi level would lie over 0.5 eV beyond the gap, which wasn't calculated.", "The highest power factor is sought among the dopings of 10¹⁷ to 10²¹ per cm³ that give the coefficient the carriers' own sign, and leave the Fermi level within 0.5 eV of the gap. At 300 and 600 K its coefficient is under 100 μV/K in size, so the carriers' own conduction of heat would leave a poor thermoelectric."]}, "run_times": {"this_property": ["r²SCAN+SOC single point with band energies, 8 runs (10 atoms, 4×4×4 k-mesh): from 9 s (bands at 6 k-points) to 33 s (bands at 117 k-points) on 16 vCPUs (AMD EPYC), summing to 2.6 min.", "Gaussian-process model of a hybrid's correction to the bands, 5 runs: 2 to 6 s each on 4 vCPUs (AMD EPYC), summing to 19 s.", "HSE06+SOC single point with band energies, 4 runs (10 atoms, 3×3×3 k-mesh, light settings): from 89 s to 2.0 min (both of those: bands at 16 k-points) on 16 vCPUs (AMD EPYC), summing to 6.8 min.", "BoltzTraP2, band interpolation and Boltzmann transport (10 atoms, 10 bands, 486 irreducible k-points): 8 s on 4 vCPUs (AMD EPYC).", "BoltzTraP2, band interpolation and search for valleys (10 atoms, 10 bands, 486 irreducible k-points): 4 s on 4 vCPUs (AMD EPYC).", "Together these used 2.5 vCPU-hours."]}}